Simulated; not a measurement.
{"formula": "Ca3PdAu2Sn3", "space_group": "P-62m", "property": "electric field gradients and quadrupole couplings", "method": {"name": "r²SCAN", "program": "our DFT code", "known_error": "These runs use's own PAW data, which differ from the ground state's."}, "notes": ["The gradients are for atoms at rest. Vzz is the tensor's principal value of largest size. A coupling is the size of eQVzz/h, for the isotope's tabulated quadrupole moment Q (Stone, IAEA, INDC(NDS)-0833, 2021).", "Spin–orbit coupling is left out, which can move the gradients at and beside Au and Sn. In our tests it moved some heavy elements' by next to nothing, and Bi's in Bi₂Se₃ by over half."], "caution": "Some of these results are doubtful; see the notes after them.", "structure": {"cell": {"a": 7.598, "c": 4.171}, "sites": [["Ca", "3f", 0.4073, 0, 0], ["Pd", "1a", 0, 0, 0], ["Au", "2d", "1/3", "2/3", 0.5], ["Sn", "3g", 0.7525, 0, 0.5]], "relaxed_in": "r²SCAN", "starting_structure": "a calculated one, made by putting other elements into a structure from the Materials Project or the Crystallography Open Database and relaxing it with the learned potential PET-OMat"}, "values": {"sites": {"Ca": {"Vzz_1e21_V_per_m2": 0.35, "asymmetry": 0.64, "isotope": "43Ca", "quadrupole_coupling_size_MHz": 0.347, "highest_NQR_line_MHz": 0.071}, "Pd": {"Vzz_1e21_V_per_m2": -1.61, "asymmetry": 0.0, "isotope": "105Pd", "quadrupole_coupling_size_MHz": 25.7, "highest_NQR_line_MHz": 7.7}, "Au": {"Vzz_1e21_V_per_m2": 32.3, "asymmetry": 0.0, "Vzz_axis": "along c", "isotope": "197Au", "quadrupole_coupling_size_MHz": 428, "highest_NQR_line_MHz": 214}, "Sn": {"Vzz_1e21_V_per_m2": 9.63, "asymmetry": 0.71}}}, "ground_state": {"method": "r²SCAN", "program": "our DFT code", "energy_above_hull_meV_per_atom": 21, "magnetic_order": "none"}, "notes_on_the_results": {"notes": ["By Löwdin's projections in our DFT code, Au's d orbitals hold 9.66 electrons, and dxy + dx²−y² − (dxz + dyz)/2 − dz² is −0.01, with z along the axis of Vzz. These counts move charge from anions to cations, so they compare only between sites with like neighbours, and to about 0.03 electron. A positive imbalance makes Vzz more positive, but uneven p orbitals, which aren't counted, often outweigh it.", "The gradient at Pd is what is left of large parts that cancel. In our repeats of gradients over 0.3 × 10²¹ V/m² that passed our other checks, our DFT code's and VASP's sizes differed by over a quarter at 3 of 36 sites of Pd.", "The gradient at Au is less sure than the known error says. Those of linear gold(I) were 11 to 38% too small, and those of square-planar gold(III) up to 1.9 mm/s off, most of all where the measured one is near zero.", "At Ca, Pd and Sn, a coarser mesh of k-points may change the gradient by up to a quarter, or by 0.04 × 10²¹ V/m² where it is small."]}, "run_times": {"this_property": ["Our DFT code, r²SCAN single point with electric field gradients (9 atoms, 2,420 k-points): 2.9 min on 4 vCPUs (Intel Xeon).", "Our DFT code, r²SCAN single point with electric field gradients on a coarser k-mesh as a check (9 atoms, 1,215 k-points): 2.2 min on 4 vCPUs (Intel Xeon).", "Our DFT code, r²SCAN single point (9 atoms, 588 k-points): 33 s on 4 vCPUs (AMD EPYC).", "Together these used 23 vCPU-minutes."]}}